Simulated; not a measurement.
{"formula": "Y2Ag3ScTe6", "space_group": "C2/m", "property": "Bader charges", "method": {"name": "r²SCAN+rVV10, with Bader's analysis of the density", "program": "our DFT code", "known_error": "In our tests on over 100 crystals, our DFT code's and VASP's mean charges of an element differed by 0.01 e in the median, and by about 0.3 e at most, in perchlorates, where our DFT code's match a calculation with all the electrons."}, "notes": ["Sites are numbered by element in the order of the structure's list, and are given only where an element's atoms differ by 0.05 e or more.", "A Bader charge is not an oxidation state: in a salt it's usually smaller, and in an alloy it also counts how the atoms share the space.", "Our own script averages the atoms' charges, and gives any maximum of the density on a bond between two like atoms of a non-metal or metalloid to those atoms.", "The values leave out spin–orbit coupling.", "The remaining notes are on the crystal's structure and ground state.", "r²SCAN+rVV10 puts Cu's and Ag's filled d levels too high, so such a compound's gap is typically 0.6 to 1.1 eV too narrow, and can close.", "With spin–orbit coupling a gap in r²SCAN+rVV10 is usually too narrow, so it needn't be nearer the real one than the gap without."], "values": {"mean_charges_e": {"Ag": 0.28, "Y": 1.84, "Sc": 1.69, "Te": -1.03}, "charges_of_unlike_sites_e": {"Ag1": 0.33, "Ag2": 0.25}, "mean_basin_volumes_Å3": {"Ag": 21.0, "Y": 16.3, "Sc": 12.2, "Te": 37.8}}, "structure": {"cell": {"a": 18.908, "b": 4.291, "c": 8.459, "beta": 102.52}, "sites": [["Ag", "2a", 0, 0, 0], ["Ag", "4i", 0.3103, 0, 0.6953], ["Y", "4i", 0.3303, 0, 0.1885], ["Sc", "2c", 0, 0, 0.5], ["Te", "4i", 0.159, 0, 0.5479], ["Te", "4i", 0.1625, 0, 0.0707], ["Te", "4i", 0.4966, 0, 0.2573]], "relaxed_in": "r²SCAN+rVV10", "starting_structure": "a calculated one from the Alexandria database"}, "ground_state": {"method": "r²SCAN+rVV10", "program": "our DFT code", "energy_above_hull_meV_per_atom": 64, "magnetic_order": "none"}, "run_times": {"this_property": ["Our DFT code, r²SCAN+rVV10 single point with Bader charges (12 atoms, 135 k-points): 15 s on 16 vCPUs (AMD EPYC)."]}}